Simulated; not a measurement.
{"material": "amorphous Ti₆₉Zr₂₅La₆ oxide", "family": "optical oxide films and glasses", "design": {"base": "Ti", "second": "La", "second_percent": 6, "third": "Zr", "third_percent": 25, "fourth": null, "fourth_percent": 0}, "nominal_atomic_percent": {"La": 2.02, "O": 66.33, "Ti": 23.23, "Zr": 8.42}, "method": "One cell of this glass, which learned potentials quenched from the melt and DFT then relaxed. One cell's values scatter about the glass's. Springs kept the hot anions from pairing. So fast a quench leaves more disorder than a real glass has, and the composition may really crystallise or unmix. VASP then calculated the cells in r²SCAN+rVV10 at one k-point, without spin. A cell counts as relaxed if no force is over 0.15 eV/Å. A learned potential proposes how the ions follow a strain or a field, and directions in which it slides are pinned. That can leave one cell's modulus a fifth too high. The moduli are Voigt's averages, an upper bound. Neighbours are counted within 1.32 times the cation's usual distance to its three nearest anions, and their means are over the cations. The mean bond length averages each kind of bond's median. The formation energy is from the elements' crystals and molecules, whose runs had their own cutoff and k-meshes, with no correction. The electrons' responses are plain r²SCAN's. The spectrum is of independent electrons on a finer mesh, with the empty bands raised by HSE06's shift. Tauc's line is fitted where α is 30,000 to 200,000 per cm, and no gap is given where it ends well below the cells' lowest transitions. The index is at 633 nm, from ε∞ in a finite field, with that spectrum's dispersion.", "check_against_measurements": {"summary": "Against measurements on dense films and bulk glasses of oxides and oxynitrides, this method's mean error, and its root-mean-square error in a change, were: density 1% low and 5% (45 cases); Young's modulus 18% low and 21% (29 cases); index 1% high and 3% (34 cases); dielectric constant κ 3% low and 37% (76 cases); Tauc gap 13% low and 23% (31 cases, and 1 with no value). Over amorphous materials of all sorts, they were 1% high and 2% for 50 bond lengths, and 1% high and 13% for 53 coordination numbers. No formation energy or thermal conductivity was compared.", "properties": {"density": {"bar": "met", "least_change_taken_as_resolved": "12%"}, "Young's modulus": {"bar": "missed, with an error in a change of 21% (23% among films), against a bar of 11% and 64% for predicting no change", "least_change_taken_as_resolved": "26%"}, "refractive index": {"bar": "missed, with an error in a change of 4.1% among films, against a bar of 3.5% and 19% for predicting no change", "least_change_taken_as_resolved": "7%"}, "dielectric constant κ": {"bar": "missed, with an error in a change of 37% (45% among films), against a bar of 15% and 90% for predicting no change", "least_change_taken_as_resolved": "57%"}, "Tauc gap": {"bar": "missed, with an error in a change of 23%, against a bar of 9% and 39% for predicting no change", "least_change_taken_as_resolved": "26%"}, "mean bond length": {"bar": "missed, with an error in a change of 2.7% among films, against a bar of 2% and 22% for predicting no change", "least_change_taken_as_resolved": "4%"}, "mean coordination number": {"bar": "missed, with an error in a change of 13% (15% among films), against a bar of 10% and 69% for predicting no change", "least_change_taken_as_resolved": "17%"}}}, "atoms_in_the_cell": {"La": 2, "O": 65, "Ti": 23, "Zr": 8}, "density_g_per_cm3": 4.47, "youngs_modulus_gpa": 125.273, "mean_coordination": 5.939, "mean_bond_length_angstrom": 2.034, "formation_energy_ev_per_atom": -3.416, "static_dielectric_constant": 27.033, "refractive_index": 2.32, "tauc_gap_ev": 4.071, "bulk_modulus_gpa": 106.143, "shear_modulus_gpa": 48.06, "electronic_dielectric_constant": 5.101, "hse06_gap_between_levels_at_gamma_ev": 3.995, "failures": [], "structure_from_the_learned_potential": {"cubic_cell_side_angstrom": 10.537, "positions_angstrom": {"La": [[4.909, 1.62, 1.331], [8.576, 1.382, 6.076]], "O": [[2.017, 1.818, 8.518], [2.542, 6.749, 5.194], [1.521, 10.003, 7.904], [2.889, 4.498, 6.474], [4.621, 4.796, 4.769], [1.771, 7.289, 0.438], [4.016, 0.331, 7.188], [3.321, 3.831, 10.034], [0.189, 1.374, 2.719], [8.157, 2.844, 0.595], [5.954, 3.233, 9.601], [2.292, 9.865, 10.476], [10.385, 9.148, 0.836], [4.164, 2.821, 3.406], [7.393, 7.194, 5.389], [9.771, 4.25, 2.371], [2.072, 9.45, 2.483], [4.957, 5.322, 8.391], [3.897, 7.583, 3.081], [6.007, 0.934, 5.672], [6.405, 10.087, 8.074], [4.861, 7.104, 6.626], [8.63, 4.757, 8.057], [4.308, 1.103, 9.619], [8.908, 5.68, 4.417], [3.01, 9.286, 5.054], [0.148, 0.123, 5.951], [5.007, 9.431, 0.864], [9.988, 2.985, 9.445], [9.414, 2.966, 4.512], [9.539, 10.245, 8.744], [4.203, 8.922, 8.99], [0.359, 7.691, 5.824], [5.076, 0.267, 3.351], [8.491, 7.328, 7.66], [10.018, 9.045, 3.441], [4.256, 6.625, 10.459], [2.465, 6.82, 8.128], [7.793, 2.115, 8.344], [6.946, 4.787, 6.244], [6.733, 0.571, 10.247], [2.456, 1.815, 1.225], [1.596, 3.98, 4.101], [0.269, 7.974, 8.791], [8.576, 0.385, 1.464], [0.118, 2.449, 6.826], [8.886, 7.049, 2.044], [5.04, 2.997, 6.958], [1.136, 4.816, 8.467], [1.026, 4.831, 0.482], [9.733, 6.308, 10.265], [6.361, 5.928, 3.027], [5.516, 9.101, 5.268], [6.929, 3.034, 3.106], [10.496, 5.083, 6.187], [8.041, 0.772, 3.903], [7.152, 5.478, 10.192], [6.291, 7.63, 8.828], [0.766, 6.435, 3.036], [7.27, 8.756, 3.082], [8.261, 9.575, 6.193], [2.734, 1.635, 5.425], [5.103, 4.15, 1.433], [7.759, 8.513, 0.046], [0.332, 0.975, 0.047]], "Ti": [[4.78, 4.751, 10.258], [0.528, 9.541, 9.77], [10.252, 3.904, 7.873], [4.075, 7.798, 4.905], [1.254, 0.471, 1.677], [5.607, 4.208, 3.184], [7.703, 3.798, 9.602], [1.055, 6.404, 9.635], [5.124, 4.717, 6.61], [3.139, 3.425, 4.76], [8.399, 5.834, 6.252], [1.762, 5.858, 6.614], [1.446, 1.157, 6.818], [4.257, 0.334, 5.394], [6.586, 10.23, 4.07], [10.35, 4.432, 4.226], [8.065, 6.967, 9.6], [8.94, 9.086, 2.02], [3.136, 10.453, 8.859], [7.705, 6.897, 3.509], [10.374, 5.783, 1.591], [4.289, 7.087, 8.57], [6.137, 9.371, 9.935]], "Zr": [[1.533, 2.896, 10.22], [3.408, 8.278, 1.258], [8.791, 1.096, 10.032], [6.691, 8.416, 6.923], [5.726, 1.528, 8.209], [8.78, 2.208, 2.594], [1.222, 8.168, 4.005], [10.066, 9.001, 7.006]]}}, "structure_relaxed_by_dft": {"cubic_cell_side_angstrom": 10.536, "positions_angstrom": {"La": [[4.938, 1.636, 1.335], [8.596, 1.358, 6.078]], "O": [[2.03, 1.802, 8.514], [2.562, 6.756, 5.195], [1.507, 10.0, 7.929], [2.876, 4.508, 6.47], [4.614, 4.809, 4.766], [1.763, 7.262, 0.442], [3.979, 0.34, 7.185], [3.323, 3.853, 10.035], [0.196, 1.401, 2.715], [8.175, 2.85, 0.583], [5.956, 3.23, 9.595], [2.294, 9.844, 10.48], [10.388, 9.127, 0.845], [4.164, 2.843, 3.4], [7.397, 7.207, 5.392], [9.747, 4.264, 2.383], [2.057, 9.446, 2.475], [4.96, 5.322, 8.389], [3.865, 7.587, 3.075], [6.017, 0.925, 5.695], [6.376, 10.089, 8.076], [4.865, 7.104, 6.632], [8.628, 4.736, 8.054], [4.315, 1.097, 9.619], [8.909, 5.701, 4.426], [3.017, 9.292, 5.039], [0.183, 0.089, 5.944], [5.005, 9.429, 0.862], [10.002, 2.954, 9.421], [9.388, 2.974, 4.519], [9.527, 10.225, 8.744], [4.193, 8.919, 8.99], [0.378, 7.657, 5.846], [5.068, 0.28, 3.364], [8.493, 7.317, 7.672], [10.011, 9.028, 3.455], [4.27, 6.628, 10.454], [2.468, 6.811, 8.121], [7.791, 2.106, 8.328], [6.939, 4.806, 6.226], [6.743, 0.576, 10.252], [2.478, 1.798, 1.206], [1.587, 3.986, 4.099], [0.266, 7.962, 8.799], [8.592, 0.39, 1.463], [0.152, 2.435, 6.804], [8.878, 7.05, 2.045], [5.031, 3.001, 6.937], [1.124, 4.816, 8.464], [0.99, 4.807, 0.474], [9.715, 6.309, 10.27], [6.351, 5.942, 3.042], [5.509, 9.108, 5.279], [6.911, 3.029, 3.083], [10.482, 5.072, 6.187], [8.028, 0.773, 3.897], [7.132, 5.476, 10.185], [6.289, 7.634, 8.83], [0.755, 6.442, 3.044], [7.272, 8.765, 3.087], [8.276, 9.567, 6.21], [2.748, 1.639, 5.41], [5.119, 4.156, 1.427], [7.752, 8.518, 0.063], [0.342, 0.957, 0.046]], "Ti": [[4.79, 4.773, 10.257], [0.535, 9.527, 9.784], [10.255, 3.884, 7.86], [4.081, 7.793, 4.892], [1.26, 0.479, 1.684], [5.607, 4.22, 3.184], [7.704, 3.793, 9.59], [1.033, 6.383, 9.64], [5.125, 4.73, 6.605], [3.136, 3.439, 4.76], [8.405, 5.839, 6.259], [1.744, 5.871, 6.61], [1.471, 1.14, 6.803], [4.263, 0.337, 5.387], [6.584, 10.23, 4.077], [10.341, 4.432, 4.227], [8.041, 6.969, 9.611], [8.942, 9.09, 2.023], [3.134, 10.463, 8.863], [7.704, 6.91, 3.515], [10.363, 5.79, 1.594], [4.287, 7.096, 8.55], [6.137, 9.379, 9.938]], "Zr": [[1.556, 2.892, 10.211], [3.399, 8.273, 1.238], [8.8, 1.091, 10.024], [6.698, 8.426, 6.925], [5.719, 1.541, 8.196], [8.78, 2.218, 2.59], [1.229, 8.172, 4.013], [10.082, 8.983, 7.029]]}}, "run_times": ["melt and quench on the learned potential PET-MAD-S 1.6 (with VASP's single points, to correct its pressure), 6 runs (98 to 101 atoms): 7,456 to 11,987 s each on 4 vCPUs (AMD EPYC).", "r²SCAN+rVV10 relaxation in VASP, 6 runs (98 to 101 atoms): 386 to 1,122 s each on 16 vCPUs (AMD EPYC, Intel Xeon).", "r²SCAN response to a field in VASP, 4 runs (98 to 101 atoms): 1,603 to 4,363 s each on 16 vCPUs (AMD EPYC, Intel Xeon).", "r²SCAN+rVV10 force constants in VASP, 4 runs (98 to 101 atoms): 667 to 1,077 s each on 16 vCPUs (AMD EPYC, Intel Xeon).", "r²SCAN+rVV10 elastic constants in VASP, 6 runs (98 to 101 atoms): 1,046 to 3,351 s each on 16 vCPUs (AMD EPYC, Intel Xeon).", "HSE06 levels in VASP, 4 runs (98 to 101 atoms): 231 to 362 s each on 16 vCPUs (AMD EPYC, Intel Xeon).", "r²SCAN optical spectrum in VASP, 4 runs (98 to 101 atoms): 1,080 to 1,427 s each on 16 vCPUs (AMD EPYC)."]}